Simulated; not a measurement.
{"formula": "Cu3TaTe3Se", "space_group": "R3m", "property": "Pockels effect", "method": {"name": "r²SCAN perturbation theory for χ⁽²⁾, the Raman tensors and the Born charges, and r²SCAN+rVV10 finite displacements for the vibrations at Γ, in a clamped cell at 0 K and at low optical frequency", "program": "The DFT code, with our own scripts for combining those by Veithen, Gonze and Ghosez's formula", "known_error": "In our tests on three crystals whose gaps in r²SCAN are under 1.5 eV, CdSe's r was 0.9 times the measured one, GaAs's 1.4 times, and CuCl's had the wrong sign."}, "notes": ["r is in Voigt's notation, with x along a and z along c. Symmetry gives the entries that aren't listed, and all change sign in the inverted crystal.", "Each largest value is over all polarisations of the light and directions of the field. The field's sense, which isn't given, is the one that makes r positive, and its parts' signs follow that.", "A field E changes the refractive index n by −n³rE/2.", "Copper's filled 3d levels lie too high in r²SCAN, which often makes the gap far too narrow, so the electrons' response may be several times too large.", "The values leave out spin–orbit coupling.", "The remaining notes are on the crystal's structure and ground state.", "r²SCAN+rVV10 puts Cu's and Ag's filled d levels too high, so such a compound's gap is typically 0.6 to 1.1 eV too narrow, and can close."], "values": {"largest_r_pm_per_V": 1.46, "largest_n3r_pm_per_V": 36.0, "largest_n3r_over_the_permittivity_along_the_field_pm_per_V": 4.11, "of_the_largest_r": {"light_polarised": "at θ = 76° from z and φ = −30° from x", "field": "at θ = 87° from z and φ = −30° from x", "electrons_part_pm_per_V": 1.73, "ions_part_pm_per_V": -0.28, "clamped_permittivity_along_the_field": 8.76, "vibrations_that_give_most": [{"frequency_cm-1": 101, "part_pm_per_V": -0.25, "kinetic_energy": "53% on Te, 21% on Ta and 18% on Cu"}, {"frequency_cm-1": 139, "part_pm_per_V": 0.04, "kinetic_energy": "82% on Cu and 15% on Ta"}]}, "r_pm_per_V": {"r22": -1.37, "r33": 0.54, "r51": -0.36, "r13": -0.11}, "electrons_parts_pm_per_V": {"r22": -1.63, "r33": 0.89, "r51": -0.39, "r13": -0.37}, "ions_parts_pm_per_V": {"r22": 0.26, "r33": -0.36, "r51": 0.03, "r13": 0.26}, "refractive_indices_for_light_polarised": {"across c": 2.916, "along c": 2.829}}, "structure": {"cell": {"a": 8.21, "c": 10.213}, "sites": [["Cu", "9b", 0.1645, 0.8355, 0], ["Ta", "3a", 0, 0, 0.1674], ["Te", "9b", 0.1757, 0.8243, 0.2537], ["Se", "3a", 0, 0, 0.9283]], "relaxed_in": "r²SCAN+rVV10", "starting_structure": "a guess, made by putting other elements into another crystal's structure, and relaxing or resizing it with learned potentials"}, "ground_state": {"method": "r²SCAN+rVV10", "program": "dft", "energy_above_hull_meV_per_atom": 2, "magnetic_order": "none"}, "notes_on_the_results": {"notes": ["The electrons' response keeps r²SCAN's own gap, which is about 1.2 eV on its k-mesh, though a mesh can miss the band edges. The cell is clamped, as above its acoustic resonances, so the part that a piezoelectric strain adds is left out.", "The product n³r is largest for about the same light and field as r.", "The ratio of n³r to the clamped permittivity along the field is largest for about the same light and field as r."]}, "run_times": {"this_property": ["r²SCAN DFPT Raman tensors and χ⁽²⁾ with their ground state (8 atoms, 4×4×4 k-mesh, 7×7×7 k-mesh for the density and further k-points of its own for the field's response): 2.3 min on 16 vCPUs (AMD EPYC).", "r²SCAN+rVV10 finite-difference Γ-point phonons with their ground state (8 atoms, 108 k-points): 70 s on 16 vCPUs (Intel Xeon).", "r²SCAN DFPT permittivity and Born charges with their ground state (8 atoms, 108 k-points, further k-points of its own for the field's response): 21 s on 16 vCPUs (AMD EPYC).", "Together these used 61 vCPU-minutes."]}}